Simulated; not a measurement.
{"formula": "CsAsOF4", "space_group": "P2_1/c", "property": "elastic stiffness", "method": {"name": "r²SCAN, from the stresses under strains of about 1% with the atoms relaxed, at 0 K", "program": "dft", "known_error": "In our tests of r²SCAN on semiconductors and insulators without moments, the bulk modulus was typically 6% from the measured one (167 crystals), and the shear modulus 4%, mostly too high (57)."}, "notes": ["The constants are the independent ones, in Voigt's notation, with x along a and y in the plane of a and b.", "The first three moduli are a polycrystal's, as Hill's means of Reuss's and Voigt's bounds, and they give the sound speeds and the Debye temperature. The hydrostatic bulk modulus is a single crystal's, in the limit of zero pressure. The minimum conductivity is Cahill's estimate of what vibrations alone would carry in the same solid fully disordered, at high temperature, and isn't the crystal's.", "An elastically stable crystal can still have unstable vibrations.", "The remaining notes are on the crystal's structure and ground state.", "The gap of a halide in r²SCAN is typically 25 to 35% too narrow, by our tests."], "values": {"bulk_modulus_GPa": 18.7, "shear_modulus_GPa": 8.7, "young_modulus_GPa": 22.6, "poisson_ratio": 0.3, "elastically_stable": true, "elastic_constants_GPa": {"C11": 24.3, "C12": 13.7, "C13": 14.4, "C22": 25.5, "C23": 13.5, "C33": 40.6, "C44": 10.7, "C55": 8.9, "C66": 12.4, "C15": 2.4, "C25": -1.7, "C35": 6.4, "C46": -3.9}, "density_g_per_cm3": 4.21, "hydrostatic_bulk_modulus_GPa": 18.1, "bulk_modulus_bounds_GPa": [18.1, 19.3], "shear_modulus_bounds_GPa": [7.7, 9.7], "universal_anisotropy_index": 1.3, "bulk_over_shear_modulus": 2.15, "young_moduli_along_x_y_z_GPa": [15.0, 15.0, 26.2], "linear_compressibilities_along_x_y_z_per_TPa": [24.8, 19.3, 11.2], "longitudinal_sound_speed_km_per_s": 2.68, "transverse_sound_speed_km_per_s": 1.44, "mean_sound_speed_km_per_s": 1.6, "debye_temperature_K": 186, "minimum_lattice_thermal_conductivity_W_per_m_K": 0.47}, "structure": {"cell": {"a": 5.179, "b": 6.489, "c": 14.145, "beta": 96.16}, "sites": [["Cs", "4e", 0.0984, 0.1216, 0.1558], ["As", "4e", 0.4662, 0.609, 0.0779], ["O", "4e", 0.2968, 0.0869, 0.5053], ["F", "4e", 0.2238, 0.6168, 0.1563], ["F", "4e", 0.3009, 0.685, 0.5159], ["F", "4e", 0.3543, 0.2022, 0.854], ["F", "4e", 0.376, 0.5764, 0.8426]], "relaxed_in": "r²SCAN", "starting_structure": "a calculated one from the Materials Project"}, "ground_state": {"method": "r²SCAN", "program": "dft", "energy_above_hull_meV_per_atom": 0, "magnetic_order": "none"}, "run_times": {"this_property": ["r²SCAN relaxation in a fixed cell for the elastic constants, 9 runs (28 atoms, 40 k-points): from 10 s (2 steps) to 30 s (5 steps) on 16 vCPUs (AMD EPYC), summing to 3.1 min."]}}